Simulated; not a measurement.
{"formula": "Sc2O2Se", "space_group": "P6_3/mmc", "property": "Seebeck coefficient against doping and temperature", "of": {"carriers": "electrons"}, "method": {"name": "Boltzmann equation at a constant relaxation time, on HSE06's bands with spin–orbit coupling, as our own script fitted them to its levels and r²SCAN's", "program": "The DFT code and BoltzTraP2 26.3.1", "known_error": "In our only tests with gaps over 1 eV in r²SCAN, on three oxides and TiCoSb, whose gaps reach 2.2 eV, it fell short of all 14 measured coefficients, typically by a third. Our checks add no k-points between the lines that a note describes, so a value can occasionally be off by several times what they show, above all where many bands cross near an edge, as in a supercell."}, "notes": ["Each mass is that of one parabolic band with as many electrons and the same conductivity or Seebeck coefficient.", "The values without an axis are for grains of all orientations side by side.", "While one sign of carrier conducts, the coefficient depends on how the relaxation time changes with energy, and not on its length. The second set of values has scattering in proportion to the density of states, which in doped crystals missed measurements by more, nearly always falling short, and sometimes had the wrong sign.", "The highest power factor is sought among the dopings of 10¹⁷ to 10²¹ per cm³ that give the coefficient the carriers' own sign, and leave the Fermi level within 0.5 eV of the gap.", "Doping only moves the Fermi level in the static crystal's bands, which is crude at 10²¹ per cm³. Phonon drag and polarons are left out, and whether the crystal can be so doped or so heated isn't calculated.", "The remaining notes are on the crystal's structure and ground state.", "The gap in r²SCAN is typically 20 to 30% too narrow, by our tests."], "structure": {"cell": {"a": 3.581, "c": 12.879}, "sites": [["Sc", "4f", "1/3", "2/3", 0.1022], ["O", "4f", "1/3", "2/3", 0.5633], ["Se", "2b", 0, 0, 0.25]], "relaxed_in": "r²SCAN", "starting_structure": "a calculated one, made by putting other elements into a structure from the Materials Project or the Crystallography Open Database and relaxing it with the learned potential PET-OMat"}, "values": {"net_doping_per_cm3": [1e+18, 1e+19, 1e+20, 1e+21], "seebeck_coefficient_microvolt_per_K": {"300 K": [-514, -317, -138, -36], "600 K": [-604, -406, -215, -70], "900 K": [-657, -459, -265, -100]}, "seebeck_coefficient_with_scattering_by_density_of_states_microvolt_per_K": {"300 K": [-471, -275, -102, -18], "600 K": [-556, -358, -170, -36], "900 K": [-605, -408, -215, -55]}, "seebeck_coefficient_by_axis_microvolt_per_K": {"a": {"300 K": [-514, -317, -138, -37], "600 K": [-605, -407, -216, -71], "900 K": [-659, -461, -267, -102]}, "c": {"300 K": [-513, -317, -137, -36], "600 K": [-602, -404, -213, -67], "900 K": [-652, -454, -260, -93]}}, "conductivity_over_relaxation_time_1e18_per_ohm_m_s": {"300 K": [0.038, 0.38, 3.8, 33], "600 K": [0.037, 0.37, 3.6, 33], "900 K": [0.035, 0.35, 3.5, 31]}, "conductivity_over_relaxation_time_by_axis_1e18_per_ohm_m_s": {"a": {"300 K": [0.043, 0.43, 4.2, 38], "600 K": [0.042, 0.42, 4.1, 37], "900 K": [0.04, 0.4, 4.0, 36]}, "c": {"300 K": [0.029, 0.29, 2.8, 23], "600 K": [0.027, 0.27, 2.7, 23], "900 K": [0.026, 0.26, 2.5, 22]}}, "undoped_seebeck_coefficient_microvolt_per_K": {"900 K": 65}, "undoped_seebeck_coefficient_with_scattering_by_density_of_states_microvolt_per_K": {"900 K": 326}, "undoped_seebeck_coefficient_by_axis_microvolt_per_K": {"a": {"900 K": 228}, "c": {"900 K": -1020}}, "undoped_conductivity_over_relaxation_time_1e18_per_ohm_m_s": {"900 K": 2.2e-05}, "undoped_conductivity_over_relaxation_time_by_axis_1e18_per_ohm_m_s": {"a": {"900 K": 2.8e-05}, "c": {"900 K": 8.5e-06}}, "undoped_carriers_of_each_sign_per_cm3": {"900 K": 290000000000000.0}, "fermi_level_above_the_conduction_band_bottom_eV": {"300 K": [-0.09, -0.03, 0.06, 0.29], "600 K": [-0.24, -0.11, 0.02, 0.28], "900 K": [-0.4, -0.22, -0.03, 0.26]}, "conductivity_mass_in_electron_masses": {"300 K": [0.74, 0.74, 0.75, 0.85], "600 K": [0.76, 0.76, 0.77, 0.87], "900 K": [0.8, 0.8, 0.81, 0.9]}, "seebeck_mass_in_electron_masses": {"300 K": [1.2, 1.2, 1.2, 1.2], "600 K": [1.2, 1.2, 1.2, 1.2], "900 K": [1.2, 1.2, 1.2, 1.2]}, "highest_power_factor_over_relaxation_time_1e10_W_per_m_K2_s": {"300 K": 7.2, "600 K": 20, "900 K": 34}, "doping_at_that_power_factor_per_cm3": {"300 K": 1e+20, "600 K": 3e+20, "900 K": 5e+20}, "seebeck_coefficient_at_that_power_factor_microvolt_per_K": {"300 K": -131, "600 K": -137, "900 K": -143}, "gap_of_these_bands_eV": 2.03}, "ground_state": {"method": "r²SCAN", "program": "dft", "energy_above_hull_meV_per_atom": 0, "magnetic_order": "none"}, "notes_on_the_results": {"notes": ["The bands are r²SCAN's, corrected by a fit to HSE06's own levels at 40 k-points. Near the edges the fit misses a point that is left out of it by about 2 meV, on average.", "The bands have a gap of 2.03 eV.", "The sums count the calculated bands' states within 1.2 eV of the band edges, with BoltzTraP2's limit on the Fermi function's argument (fd._FD_XMAX) set to 60. For the second set, our script finds the mean squared velocity at each energy in bins of 0.005 meV, on up to eight randomly shifted k-meshes.", "BoltzTraP2 interpolated the bands from 182 k-points that symmetry leaves distinct, and misses further points near the edges by about 1 meV. The crystal's lattice planes lie up to 12.9 Å apart, so each k-point near a band edge was put on a line of 12 across the zone, at right angles to those planes. As a check, the sums were repeated with lines of half as many, and with a Fourier series that is smoother from one line to the next, each time with other random shifts. That changes the given tables of Seebeck coefficients and conductivities by 3% or less, with a coefficient's size taken as at least 86 μV/K and at most 500.", "The undoped values hang on the gap, and the coefficient above all on the assumption that electrons and holes have the same relaxation time. At 900 K they hold only for a perfect crystal, since a real one's defects can outnumber so few carriers. At 300 and 600 K so few carriers cross the gap that they aren't given."]}, "run_times": {"this_property": ["r²SCAN+SOC single point with band energies, 3 runs (10 atoms, 98 k-points): from 11 s (bands at 17 k-points) to 19 s (bands at 32 k-points) on 16 vCPUs (Intel Xeon), summing to 47 s.", "r²SCAN+SOC single point with band energies, 2 runs (10 atoms, 98 k-points): 24 s (bands at 10 k-points) and 25 s (bands at 5 k-points) on 4 vCPUs (Intel Xeon).", "Gaussian-process model of a hybrid's correction to the bands, 3 runs: 1 s each on 4 vCPUs (AMD EPYC), summing to 3 s.", "HSE06+SOC single point with band energies, 2 runs (10 atoms, 50 k-points, light settings): 79 s (bands at 12 k-points) and 2.3 min (bands at 18 k-points) on 16 vCPUs (Intel Xeon).", "r²SCAN+SOC single point with band energies (10 atoms, 98 k-points, bands at 102 k-points): 21 s on 16 vCPUs (Intel Xeon).", "BoltzTraP2, band interpolation and Boltzmann transport, 3 runs (10 atoms, 8 bands): from 15 s (182 irreducible k-points) to 18 s (137 irreducible k-points) on 4 vCPUs (AMD EPYC), summing to 48 s.", "Together these used 83 vCPU-minutes."]}}